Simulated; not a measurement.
{"formula": "Mg2Cu", "space_group": "Fddd", "property": "relaxed structure and ground state", "method": {"name": "PBEsol", "program": "VASP 6.6.1", "in_general": "The crystal is relaxed with density functional theory in VASP, a plane-wave PAW code, using PBEsol, a GGA functional, with spin. DFT starts from a learned potential's guess (PET-MAD or PET-OMat) where that lies near the starting structure, and from the starting structure too where the guess goes far. A few collinear magnetic orders are tried wherever a moment survives, and the relaxation keeps the starting symmetry unless such an order lowers it. All this is at 0 K, for perfectly ordered crystals, without zero-point energy, spin–orbit coupling, a Hubbard U or long-range dispersion forces. VASP gives the energies, forces and stresses, and our own optimiser moves the atoms and the cell, with the stress corrected for the finite cutoff."}, "values": {"volume_Å3_per_atom": 17.62, "density_g_per_cm3": 3.52, "formation_energy_eV_per_atom": -0.095, "band_gap_eV": 0.0, "magnetic_order": "none"}, "structure": {"origin_choice": 2, "cell": {"a": 5.225, "b": 8.917, "c": 18.15}, "sites": [["Mg", "16f", 0.125, 0.2912, 0.125], ["Mg", "16g", 0.125, 0.125, 0.5412], ["Cu", "16g", 0.125, 0.125, 0.2517]], "relaxed_in": "PBEsol", "starting_structure": "a measured one from the Crystallography Open Database", "before_relaxation": {"space_group": "Fddd", "origin_choice": 2, "cell": {"a": 5.284, "b": 9.07, "c": 18.25}, "sites": [["Mg", "16f", 0.125, 0.286, 0.125], ["Mg", "16g", 0.125, 0.125, 0.536], ["Cu", "16g", 0.125, 0.125, 0.253]]}}, "measured": ["Measured at an unlisted temperature: a = 5.284 Å, b = 9.070 Å and c = 18.250 Å (Zeitschrift für Metallkunde 42, 321, 1951; COD 1525235). The relaxed volume is 3.3% smaller. In the measured cell, the relaxed fractional coordinates put every atom within 0.10 Å of its measured place."], "notes_on_the_results": {"notes": ["Relaxed Mg₂Cu: space group Fddd, 12 atoms in the primitive cell, 17.62 Å³ per atom, 3.52 g/cm³", "Neighbours: Mg1 has 4 Cu (2 at 2.70 and 2 at 2.74 Å) and 11 Mg at 2.96 to 3.37 Å. Mg2 has 4 Cu (2 at 2.68 and 2 at 2.73 Å) and 11 Mg at 2.99 to 3.37 Å. Cu has 2 Cu at 2.58 Å and 8 Mg at 2.68 to 2.74 Å.", "Formation energy: −0.095 eV per atom, from hcp Mg (space group P6_3/mmc) and fcc Cu (space group Fm-3m).", "Magnetism: no moments. No lower state came from starting with parallel spins.", "Band gap (PBEsol): none, so it is a metal. Its electrons could fill whole bands, but these overlap the next by at least 1.41 eV. The density of states at the Fermi level, averaged over about 0.1 eV, is 0.29 per eV per atom."]}, "run_times": {"this_calculation": ["VASP, PBEsol single point, 4 runs (12 atoms): from 60 s (135 k-points, light settings) to 1.8 min (256 k-points) on 16 vCPUs, summing to 5.3 min.", "The learned potential PET-OMat, finite-difference Hessian to precondition DFT's relaxation, 2 runs (12 atoms): 10 s each on 4 vCPUs (AMD EPYC).", "VASP, PBEsol relaxation, 2 runs (12 atoms, 4 steps): 3.8 min (96 k-points) and 5.6 min (256 k-points) on 16 vCPUs (AMD EPYC).", "VASP, PBEsol single point with band energies (12 atoms, 256 k-points, bands at 97 k-points): 3.6 min on 16 vCPUs (AMD EPYC).", "Together these used 4.9 vCPU-hours."]}}